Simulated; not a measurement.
{"formula": "YSeS", "space_group": "Immm", "property": "Seebeck coefficient against doping and temperature", "of": {"carriers": "holes"}, "method": {"name": "Boltzmann equation at a constant relaxation time, on r²SCAN's bands with spin–orbit coupling", "program": "The DFT code and BoltzTraP2 26.3.1", "known_error": "In our tests on 18 doped crystals with gaps under 1 eV in r²SCAN, it missed 76 measured coefficients by 24 μV/K in the median, and nine in ten by under 100."}, "notes": ["BoltzTraP2 interpolated the bands from 718 k-points that symmetry leaves distinct, and misses further points near the edges by about 1 meV.", "Each mass is that of one parabolic band with as many holes and the same conductivity or Seebeck coefficient. Those are of the holes alone, and count the undoped crystal's own among them.", "While one sign of carrier conducts, the coefficient depends on how the relaxation time changes with energy, and not on its length. The second set of values has scattering in proportion to the density of states, which in doped crystals missed measurements by more, nearly always falling short, and sometimes had the wrong sign.", "The highest power factor is sought among the dopings of 10¹⁷ to 10²¹ per cm³ that give the coefficient the carriers' own sign, and leave the Fermi level within 0.5 eV of the gap.", "Doping only moves the Fermi level in the static crystal's bands, which is crude at 10²¹ per cm³. Phonon drag and polarons are left out, and whether the crystal can be so doped or so heated isn't calculated."], "caution": "Some of these results are doubtful; see the notes after them.", "structure": {"cell": {"a": 4.036, "b": 5.431, "c": 13.13}, "sites": [["Y", "4i", 0, 0, 0.3449], ["Se", "4g", 0, 0.2801, 0], ["S", "4j", 0.5, 0, 0.2116]], "relaxed_in": "r²SCAN", "starting_structure": "a calculated one from the Alexandria database"}, "values": {"net_doping_per_cm3": [1e+18, 1e+19, 1e+20, 1e+21], "seebeck_coefficient_microvolt_per_K": {"300 K": [594, 398, 215, 67], "600 K": [258, 484, 296, 113], "900 K": [-333, 1, 324, 145]}, "seebeck_coefficient_with_scattering_by_density_of_states_microvolt_per_K": {"300 K": [510, 316, 155, 50], "600 K": [195, 433, 251, 83], "900 K": [-412, -128, 276, 106]}, "seebeck_coefficient_by_axis_microvolt_per_K": {"a": {"300 K": [595, 399, 217, 67], "600 K": [678, 494, 298, 114], "900 K": [551, 512, 338, 145]}, "b": {"300 K": [598, 401, 215, 64], "600 K": [-163, 465, 290, 106], "900 K": [-486, -323, 288, 136]}, "c": {"300 K": [530, 333, 155, 104], "600 K": [637, 493, 309, 170], "900 K": [484, 542, 403, 230]}}, "conductivity_over_relaxation_time_1e18_per_ohm_m_s": {"300 K": [0.022, 0.22, 2.1, 21], "600 K": [0.031, 0.21, 2.1, 21], "900 K": [0.55, 0.44, 2.0, 19]}, "conductivity_over_relaxation_time_by_axis_1e18_per_ohm_m_s": {"a": {"300 K": [0.044, 0.44, 4.2, 43], "600 K": [0.046, 0.42, 4.2, 43], "900 K": [0.23, 0.5, 4.1, 39]}, "b": {"300 K": [0.021, 0.21, 2.1, 20], "600 K": [0.047, 0.2, 2.0, 19], "900 K": [1.4, 0.81, 1.9, 17]}, "c": {"300 K": [0.0019, 0.018, 0.14, 1.1], "600 K": [0.0014, 0.013, 0.12, 1.4], "900 K": [0.0093, 0.018, 0.14, 1.7]}}, "undoped_seebeck_coefficient_microvolt_per_K": {"600 K": -495, "900 K": -360}, "undoped_seebeck_coefficient_with_scattering_by_density_of_states_microvolt_per_K": {"600 K": -519, "900 K": -431}, "undoped_seebeck_coefficient_by_axis_microvolt_per_K": {"a": {"600 K": 716, "900 K": 552}, "b": {"600 K": -673, "900 K": -492}, "c": {"600 K": 370, "900 K": 462}}, "undoped_conductivity_over_relaxation_time_1e18_per_ohm_m_s": {"600 K": 0.037, "900 K": 0.58}, "undoped_conductivity_over_relaxation_time_by_axis_1e18_per_ohm_m_s": {"a": {"600 K": 0.014, "900 K": 0.21}, "b": {"600 K": 0.095, "900 K": 1.5}, "c": {"600 K": 0.00055, "900 K": 0.0087}}, "undoped_carriers_of_each_sign_per_cm3": {"600 K": 3.1e+17, "900 K": 5e+18}, "fermi_level_below_the_valence_band_top_eV": {"300 K": [-0.11, -0.05, 0.02, 0.16], "600 K": [-0.27, -0.16, -0.03, 0.15], "900 K": [-0.34, -0.28, -0.11, 0.12]}, "conductivity_mass_in_electron_masses": {"300 K": [1.3, 1.3, 1.3, 1.3], "600 K": [1.3, 1.3, 1.3, 1.3], "900 K": [1.4, 1.4, 1.4, 1.5]}, "seebeck_mass_in_electron_masses": {"300 K": [2.2, 2.2, 2.3, 2.3], "600 K": [2.3, 2.3, 2.3, 2.1], "900 K": [2.1, 2.1, 2.1, 1.9]}, "highest_power_factor_over_relaxation_time_1e10_W_per_m_K2_s": {"300 K": 12, "600 K": 29, "900 K": 42}, "doping_at_that_power_factor_per_cm3": {"300 K": 3e+20, "600 K": 6e+20, "900 K": 7e+20}, "seebeck_coefficient_at_that_power_factor_microvolt_per_K": {"300 K": 131, "600 K": 154, "900 K": 170}, "gap_of_these_bands_eV": 0.69}, "ground_state": {"method": "r²SCAN", "program": "dft", "energy_above_hull_meV_per_atom": 16, "magnetic_order": "none"}, "notes_on_the_results": {"notes": ["The undoped crystal's own electrons and holes change the coefficient by 10 μV/K or more up to 10¹⁸ per cm³ at 600 K and up to 10²⁰ at 900 K, and the second set's often at heavier doping and lower temperature too. Those values, of which some even have their sign reversed, hang on the gap, and on giving electrons and holes the same relaxation time. r²SCAN usually makes a gap too narrow. HSE06 gives these bands a gap of 1.24 eV.", "The bands have a gap of 0.69 eV, against a gap of 0.71 eV without spin–orbit coupling.", "Within 0.3 eV of their top, the valence bands have maxima at the zone-boundary point k = (0, 0, 1) (one valley) and at the zone-boundary point k = (0, 0, 1) (one valley, 0.12 eV lower). Here k is in the reciprocal axes of the conventional cell. Valleys with a barrier of under 15 meV between them count as one.", "The undoped values hang on the gap, and the coefficient above all on the assumption that electrons and holes have the same relaxation time. At 300 K the gap is too wide for the sums to give them.", "The values without an axis are for grains of all orientations side by side. It can conduct under 5% as well along c as it does at best, so the coefficient there is of little use, and a few carriers of the other sign can set it.", "The remaining notes are on the crystal's structure and ground state.", "An estimate puts this formula's other structure higher. It rests on a stored DFT result in the DFT code's r²SCAN+rVV10, shifted by a fit to the scale of the DFT code's r²SCAN. Only the shift depends on a structure that a learned potential relaxed.", "At its size, the gap in r²SCAN is typically 20 to 40% too narrow, by our tests, and can be under half the real one."]}, "run_times": {"this_property": ["r²SCAN+SOC single point with band energies, 4 runs (6 atoms, 144 k-points): from 8 s (bands at 50 k-points) to 19 s (bands at 257 k-points) on 16 vCPUs (AMD EPYC), summing to 58 s.", "BoltzTraP2, band interpolation and Boltzmann transport (6 atoms, 6 bands, 718 irreducible k-points): 22 s on 4 vCPUs (Intel Xeon).", "BoltzTraP2, band interpolation and search for valleys (6 atoms, 6 bands, 718 irreducible k-points): 17 s on 4 vCPUs (Intel Xeon).", "Together these used 18 vCPU-minutes."]}}